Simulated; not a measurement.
{"formula": "Sn4SbTe3", "space_group": "I4/mmm", "property": "Mössbauer parameters", "of": {"nucleus": "119Sn"}, "method": {"name": "r²SCAN+rVV10", "program": "dft", "known_error": "In our tests its isomer shifts missed 27 measured ones by 0.12 mm/s on average, and its splittings were typically a quarter off, and too large for tin(II)."}, "notes": ["The parameters are for atoms at rest. Velocities are for the γ ray of 23.87 keV. The splitting has the sign of eQVzz, for the excited level's tabulated quadrupole moment Q of −132 mb (Stone, IAEA, INDC(NDS)-0833, 2021). A site's number counts its element's sites in the structure's order.", "The isomer shift is against CaSnO₃ or SnO₂, from the density at the nucleus by a straight line that is fitted to the measured shifts of 27 sites. How well it ranks similar crystals hasn't been tested.", "Spin–orbit coupling is left out, which can move the gradients at and beside Sn, Sb and Te. In our tests it moved some heavy elements' by next to nothing, and Bi's in Bi₂Se₃ by over half."], "values": {"sites": {"Sn1": {"isomer_shift_mm_per_s": 3.08, "quadrupole_splitting_mm_per_s": 0.97, "Vzz_1e21_V_per_m2": -11.7, "asymmetry": 0.23, "Vzz_axis": "at right angles to c (towards a neighbouring Sb)"}, "Sn2": {"isomer_shift_mm_per_s": 3.26, "quadrupole_splitting_mm_per_s": 0.42, "Vzz_1e21_V_per_m2": -5.03, "asymmetry": 0, "Vzz_axis": "along c (along its bonds to Sb and Te)"}}, "mean_isomer_shift_mm_per_s": 3.17}, "structure": {"cell": {"a": 6.233, "c": 12.616}, "sites": [["Sn", "4c", 0, 0.5, 0], ["Sn", "4e", 0, 0, 0.2428], ["Sb", "2a", 0, 0, 0], ["Te", "2b", 0, 0, 0.5], ["Te", "4d", 0, 0.5, 0.25]], "relaxed_in": "r²SCAN+rVV10", "starting_structure": "a calculated one from the Alexandria database"}, "ground_state": {"method": "r²SCAN+rVV10", "program": "dft", "energy_above_hull_meV_per_atom": 22, "magnetic_order": "none"}, "notes_on_the_results": {"notes": ["By Löwdin's projections, Sn1's valence shell holds 1.78 s and 2.11 p electrons, of which the p orbital along the axis of Vzz holds 0.78 electrons, and the two across it 0.66 each on average; Sn2's valence shell holds 1.82 s and 2.06 p electrons, of which the p orbital along the axis of Vzz holds 0.72 electrons, and the two across it 0.67 each on average. These counts move charge from anions to cations, so they compare only between sites with like neighbours, and to about 0.03 electron. In our tests an imbalance of under 0.2 electron followed the gradient poorly. In a few test crystals an s electron was worth about +3.6 mm/s of shift, and a p electron −0.4."]}, "run_times": {"this_property": ["r²SCAN+rVV10 single point with electric field gradients, 2 runs (8 atoms): 17 s (800 k-points) and 18 s (1,600 k-points) on 16 vCPUs (AMD EPYC).", "r²SCAN+rVV10 single point (8 atoms, 392 k-points): 27 s on 4 vCPUs (AMD EPYC).", "Together these used 11 vCPU-minutes."]}}